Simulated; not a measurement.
{"formula": "KLaS4", "space_group": "P4/nbm", "property": "relaxed structure and formation energy", "method": {"name": "r²SCAN+rVV10", "program": "dft"}, "notes": ["A learned potential took the relaxation's first steps, and DFT finished it. No distortion of lower symmetry was looked for, except any that an order of spins or orbitals brings, so the crystal may be unstable against one.", "The hull is built from a list of measured and predicted phases of these elements, in the same method. Most of those were relaxed by a learned potential and then loosely by DFT, which in a few left the potential's cell as it was.", "The formation energy is relative to bcc K, double hcp La and orthorhombic S₈.", "Our list of phases has no other structure of this formula, so none was compared.", "The gap in r²SCAN+rVV10 is typically 20 to 30% too narrow, by our tests."], "structure": {"origin_choice": 2, "cell": {"a": 6.11, "c": 7.974}, "sites": [["K", "2a", 0.25, 0.25, 0], ["La", "2b", 0.25, 0.25, 0.5], ["S", "8m", 0.1284, 0.8716, 0.2817]], "relaxed_in": "r²SCAN+rVV10", "before_relaxation": {"source": "a calculated one, made by putting other elements into a structure from the Materials Project or the Crystallography Open Database and relaxing it with the learned potential PET-OMat", "space_group": "P4/nbm", "origin_choice": 2, "cell": {"a": 6.147, "c": 8.149}, "sites": [["K", "2a", 0.25, 0.25, 0], ["La", "2b", 0.25, 0.25, 0.5], ["S", "8m", 0.1284, 0.8716, 0.2858]]}}, "values": {"formation_energy_eV_per_atom": -1.487, "energy_above_hull_meV_per_atom": 18, "cohesive_energy_eV_per_atom": 4.4, "band_gap_eV": 1.66, "gap_is_direct": false, "least_direct_gap_eV": 2.03, "density_g_per_cm3": 3.42, "volume_Å3_per_atom": 24.8, "magnetic_order": "none", "dimensions_of_bonding": 3, "is_polar": false, "nearest_neighbours_Å": {"S–S": 2.1, "La–S": 2.99, "K–S": 3.31}, "neighbours": {"K": "8 S at 3.31 Å", "La": "8 S at 2.99 Å [LaS₈ square antiprism]", "S": "1 S at 2.10 Å, 2 La at 2.99 Å and 2 K at 3.31 Å"}, "shortest_distances_of_other_pairs_Å": {"K–La": 3.99}, "lowest_mixture_of_other_formulas": [{"formula": "LaS2", "space_group": "Pnma", "share_of_atoms": 0.5, "formation_energy_eV_per_atom": -2.184, "structure_is_from": "the Materials Project"}, {"formula": "K2S5", "space_group": "P2_12_12_1", "share_of_atoms": 0.292, "formation_energy_eV_per_atom": -0.723, "structure_is_from": "the Materials Project"}, {"formula": "K2S3", "space_group": "Cmc2_1", "share_of_atoms": 0.208, "formation_energy_eV_per_atom": -0.972, "structure_is_from": "the Materials Project"}], "energy_above_that_mixture_meV_per_atom": 18}, "notes_on_the_results": {"notes": ["Through its 8 S, La shares edges with 4 La. That count leaves out K.", "No moments survive from a start with parallel spins.", "The band gap is indirect, from Γ to a point near k = (0.27, 0.27, 0). The least direct gap lies at a point near k = (0.27, 0.27, 0). Here k is in the reciprocal axes of the conventional cell."], "on_the_method": {"known_error": "On compounds with a large volume per atom in our tests, it missed measured formation enthalpies by 0.06 eV per atom and volumes by 1.7% on average. Its competing phases and elements may have used any of our builds. Put on one zero, their energies agreed within 0.13 meV per atom in nine of ten, but about one magnetic run in fifty ended in another state."}}, "run_times": {"relaxation_and_ground_state": ["The learned potential PET-MAD, first guess at the structure, which DFT may not use (12 atoms): 14 s on 4 vCPUs (AMD EPYC).", "r²SCAN+rVV10 single point, 2 runs (12 atoms): 7 s (36 k-points, spin-polarised) and 14 s (150 k-points) on 4 vCPUs.", "r²SCAN+rVV10 relaxation (12 atoms, 36 k-points, 5 steps): 7 s on 4 vCPUs (Intel Xeon 6975P-C).", "r²SCAN+rVV10 single point with band energies, 6 runs (12 atoms, 36 k-points): from 6 s (bands at 20 k-points) to 18 s (bands at 43 k-points) on 4 vCPUs, summing to 60 s.", "Together these used 6.8 vCPU-minutes."]}}